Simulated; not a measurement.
{"formula": "FeAl", "space_group": "P4/mmm", "property": "dilute substitutional solute", "of": {"solute": "Cu"}, "method": {"name": "r²SCAN supercell, relaxed in a fixed cell and corrected for its strain", "program": "dft", "known_error": "In pure non-magnetic metals, plain r²SCAN missed 22 measured heats of solution by 0.13 eV on average and up to 0.5, 32 changes of volume by 0.6 Å³ and up to 3.8, with transition metals' the worst, and 18 bindings with a vacancy by 0.07 eV and up to 0.2, and all three heats at saturation were 0.3 to 0.7 eV too high; no compound was checked; no magnet was checked in this functional."}, "notes": ["One atom of Cu took the place of one of Fe or Al in an antiferromagnetic supercell of 64 atoms that repeats every 10.2 Å, and the atoms were relaxed in the fixed cell. Each of two unlike sites was calculated.", "The remaining notes are on the crystal's structure and ground state.", "A real form can lie above another if it is made at high pressure or temperature. DFT can also misrank two forms, as r²SCAN puts rutile above anatase, and hcp Co above bcc.", "r²SCAN puts the magnetic metals Cr, Fe and Co too low in energy beside many of their compounds, so one that has been made can seem unstable, most of all where that element is among its competing phases.", "r²SCAN can give a metal moments that are too large, or that the real one lacks, and can choose the wrong order."], "values": {"replaces": "Fe", "heat_of_solution_from_its_element_eV": -0.3, "chemical_potential_of_the_replaced_atom_for_that_heat_from_its_element_eV": -0.19, "heat_of_solution_at_saturation_eV": -0.07, "change_of_volume_Å3_per_solute_atom": 0.1}, "structure": {"cell": {"a": 3.052, "c": 2.711}, "sites": [["Fe", "1a", 0, 0, 0], ["Al", "1d", 0.5, 0.5, 0.5]], "relaxed_in": "r²SCAN", "starting_structure": "a measured one from the Crystallography Open Database"}, "ground_state": {"method": "r²SCAN", "program": "dft", "energy_above_hull_meV_per_atom": 45, "magnetic_order": "antiferromagnetic"}, "notes_on_the_results": {"notes": ["Its heat of solution on Fe is −0.30 eV, counted from fcc Cu (space group Fm-3m), so dissolving it gives off heat. By these energies the host lies above a mixture of other phases, and so can't grow in equilibrium. The conditions that those would set stand in for its growth, with a chemical potential, counted from the element at 0 K, of −0.19 eV for Fe. The heat would be 0.71 eV on Al. At saturation the heat on Fe is −0.07 eV, with chemical potentials, counted from the elements at 0 K, of −0.23 eV for Cu and −0.19 eV for Fe, in equilibrium with solid Fe₂Al from Alexandria, solid Fe₃Al₄ (structure by analogy) and solid FeCuAl₂ from Alexandria. That heat depends on how stable solid Fe₂Al, solid Fe₃Al₄ and solid FeCuAl₂ really are, for which only a predicted structure was used. With little or no cost even then, it may dissolve far beyond the dilute limit, or form a compound that isn't listed. The host lies 45 meV per atom above its competing phases of other formulas, and is taken as level with them for the chemical potentials, which is a convention: setting them by the host and some of those phases could move a heat by many times that much.", "With the Cu on Fe, relaxing moves the nearest atoms: 8 Al by 0.01 Å inwards; 6 Fe by 0.03 Å outwards on average. The Cu stays on the site, and as nearest neighbours has 8 Al at 2.54 Å and 6 Fe at 2.81 to 3.05 Å. By the cell's stress and the host's bulk modulus, each atom of Cu would hardly change the crystal's volume, by 0.1 Å³. The Cu itself has next to no moment. The cell has a net moment of 2.00 μB.", "On Al the Cu would change the volume by −0.2 Å³, and has 8 Fe at 2.55 Å and 6 Al at 2.65 to 3.05 Å.", "No site between the atoms was calculated. Each cell was relaxed again after the Cu had been pushed 0.3 Å off its place, so that no symmetry could hold it. That gained no more than 0.02 eV. A lower form may still have been missed. Zero-point motion and the entropy of vibrations are left out.", "The remaining notes are on the crystal's structure and ground state.", "The crystal's relaxation began in space group Pm-3m with 2 atoms in the primitive cell, and didn't keep that symmetry.", "Another structure of this formula, one built by analogy with a form of FeGa, in space group R-3m, lies 34 meV per atom below the crystal."]}, "run_times": {"this_property": ["Choice of a supercell: 3 s on 16 vCPUs (AMD EPYC).", "r²SCAN single point (4 atoms, 3,072 k-points, spin-polarised): 9 s on 4 vCPUs (Intel Xeon 6975P-C).", "r²SCAN single point, 2 runs (4 atoms, 3,072 k-points, spin-polarised): 12 to 13 s each on 4 vCPUs (AMD EPYC).", "r²SCAN single point, 6 runs (64 atoms, spin-polarised): from 23 s (3×3×3 k-mesh) to 2.3 min (192 k-points) on 16 vCPUs (AMD EPYC), summing to 6.2 min.", "r²SCAN relaxation in a fixed cell, 6 runs (64 atoms, 3×3×3 k-mesh, spin-polarised): from 39 s (4 steps) to 3.4 min (5 steps) on 16 vCPUs (AMD EPYC), summing to 9.2 min.", "Together these used 4.2 vCPU-hours.", "Its runs, timed or not, include those on the perfect crystal, but not any shared ones behind its elements' energies and its competing phases."]}}